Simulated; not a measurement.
{"formula": "Zr", "space_group": "P6_3/mmc", "property": "sound speeds, the Debye temperature, and rough estimates of the thermal conductivity", "method": {"name": "Christoffel's equation for sound, starting from the crystal as relaxed in vdW-DF-cx", "program": "VASP 6.6.1", "run_in": "vdW-DF-cx", "by_quantity": ["Debye temperature, longitudinal speed of sound, transverse speed of sound: vdW-DF-cx, from the elastic constants"], "in_general": "The elastic constants, from strained cells in the ground state's own method, give the speeds and the Debye temperature. Cahill's model gives the conductivity of a glass, and Slack's formula a rough one for the crystal, with no scattering calculated and the anharmonicity guessed from Poisson's ratio. In our test on 51 measured crystals, with r²SCAN's elastic constants, Slack's was typically off by a factor of 2.6, either way. The ground state's own program gives the stresses. Our own scripts fit the elastic constants to them, and apply the published formulas."}, "structure": {"cell": {"a": 3.19, "c": 5.118}, "sites": [["Zr", "2c", "1/3", "2/3", 0.25]], "relaxed_in": "vdW-DF-cx", "starting_structure": "a measured one from the Crystallography Open Database"}, "values": {"longitudinal_sound_speed_of_a_polycrystal_in_km/s": 4.63, "shear_sound_speed_of_a_polycrystal_in_km/s": 2.22, "Debye_mean_of_the_sound_speeds_in_km/s": 2.48, "highest_sound_speed_in_any_direction_in_km/s": 5.09, "lowest_sound_speed_in_any_direction_in_km/s": 1.84, "acoustic_impedance_of_a_polycrystal_in_MRayl": 31.1, "Debye_temperature_from_the_elastic_constants_in_K": 262, "least_lattice_thermal_conductivity_at_300_K_by_Cahill's_model_in_W/(m_K)": 0.59, "lattice_thermal_conductivity_at_300_K_by_Slack's_formula_in_W/(m_K)": null}, "notes_on_the_results": {"notes": ["Sound, from the elastic constants by VASP's vdW-DF-cx: in a polycrystal 4.63 km/s lengthwise and 2.22 in shear, from a bulk modulus of 99.9 GPa, a shear modulus of 33.1 GPa and a density of 6.72 g/cm³. Its acoustic impedance is 31.1 MRayl.", "The three waves' speeds in km/s are 4.74, 2.47 and 1.84 along a; 5.09, 1.84 and 1.84 along c. Over all directions they range from 1.84 to 5.09.", "Debye temperature: 262 K, from a mean speed of 2.48 km/s, which is over the single crystal's directions and weights the slowest waves most.", "Cahill's model gives 0.59 W/(m K) at 300 K for the conductivity that its lattice would have as a glass, which is roughly the least that it could have.", "In vdW-DF-cx it is a metal, whose electrons carry and scatter heat, so Slack's estimate is left out."]}, "run_times": {"this_calculation": ["The learned potential PET-OMat, finite-difference Hessian to precondition DFT's relaxation, 4 runs (2 atoms): 1 to 12 s each on 4 vCPUs (AMD EPYC), summing to 26 s.", "VASP, vdW-DF-cx relaxation in a fixed cell for the elastic constants, 4 runs (2 atoms, 10,816 k-points): from 61 s (1 step) to 18 min (4 steps) on 16 vCPUs, summing to 38 min.", "Together these used 10 vCPU-hours."]}}